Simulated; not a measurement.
{"formula": "AgIn2AsS2", "space_group": "I-4m2", "property": "phonon spectrum", "method": {"name": "harmonic phonons by finite displacements in r²SCAN+rVV10", "program": "The DFT code for the forces and phonopy 4.13 for the interpolation, with our own scripts for the force constants and sums", "known_error": "In our tests of r²SCAN on insulators without moments, the highest optical frequency at Γ, without any longitudinal shift, was typically 1.3% from the measured one (91 crystals) and the entropy at 298 K 1.2% (62), with nine in ten within about 6 and 4%, but one soft polar mode was 30% too low."}, "notes": ["The force constants are from frozen waves at 10 distinct wavevectors, on a superlattice that is at least 11 Å across. The softest waves were calculated again with more k-points.", "The band gap in r²SCAN+rVV10 is too small for Born charges, so the LO–TO splitting is left out near Γ, and the top of each band of modes may be too low. So may the highest frequency, and any gap between the bands may be too wide or not be real.", "The sums over the modes are given whether or not the crystal survives to each temperature, and leave out anharmonicity and thermal expansion.", "An instability between the calculated wavevectors could be missed, as could a weak one to a uniform strain.", "The Debye temperature is that of a Debye spectrum with the same mean frequency, and can lie far from the usual one, which rests on the sound waves.", "The dispersion's lines are in the reciprocal axes of the conventional cell, and run from Γ up to the wave that doubles the primitive cell. A point with * is interpolated, which is least sure for the lowest branches, and can make a real mode imaginary. Without the LO–TO splitting, its longitudinal modes may be too low at ζ = 0, and any interpolated point is less sure.", "Wavevectors q are in the reciprocal axes of the conventional cell.", "The remaining notes are on the crystal's structure and ground state.", "r²SCAN+rVV10 puts Cu's and Ag's filled d levels too high, so such a compound's gap is typically 0.6 to 1.1 eV too narrow, and can close."], "caution": "Some of these results are doubtful; see the notes after them.", "values": {"has_imaginary_modes": false, "highest_frequency_cm-1": 312, "optical_frequencies_at_gamma_cm-1": [34, 34, 49, 49, 96, 137, 202, 202, 226, 226, 229, 258, 279, 279, 299], "frequencies_at_zone_boundary_cm-1": {"q = (0, 0, 1)": [23, 23, 36, 36, 48, 48, 62, 71, 137, 204, 204, 225, 225, 232, 280, 280, 287, 297], "q = (1/2, 0, 1/2)": [28, 35, 39, 46, 51, 65, 101, 130, 148, 206, 221, 224, 225, 247, 273, 274, 277, 309], "q = (1/2, 1/2, 0)": [29, 46, 59, 59, 62, 67, 123, 141, 171, 217, 217, 230, 245, 248, 275, 275, 291, 301]}, "dispersion_cm-1": {"(ζ, 0, 0)": {"ζ = 0": [0, 0, 0, 34, 34, 49, 49, 96, 137, 202, 202, 226, 226, 229, 258, 279, 279, 299], "ζ = 1/4*": [31, 36, 40, 45, 48, 67, 79, 108, 135, 206, 215, 226, 228, 236, 265, 278, 281, 303], "ζ = 1/2": [28, 38, 39, 46, 48, 66, 101, 130, 148, 206, 221, 224, 225, 247, 273, 273, 278, 309], "ζ = 3/4*": [27, 31, 42, 42, 51, 62, 91, 101, 138, 206, 218, 225, 226, 238, 274, 278, 278, 306], "ζ = 1": [23, 23, 36, 36, 48, 48, 62, 71, 137, 204, 204, 225, 225, 232, 280, 280, 287, 297]}, "(ζ, ζ, 0)": {"ζ = 0": [0, 0, 0, 34, 34, 49, 49, 96, 137, 202, 202, 226, 226, 229, 258, 279, 279, 299], "ζ = 1/8*": [22, 28, 38, 45, 56, 56, 66, 99, 134, 209, 212, 218, 230, 234, 260, 281, 281, 300], "ζ = 1/4": [29, 42, 43, 58, 63, 76, 103, 111, 139, 214, 222, 223, 238, 240, 267, 274, 286, 310], "ζ = 3/8*": [30, 48, 48, 56, 68, 72, 121, 130, 158, 215, 223, 228, 245, 245, 272, 273, 290, 309], "ζ = 1/2": [29, 46, 59, 59, 62, 67, 123, 141, 171, 217, 217, 230, 245, 248, 275, 275, 291, 301]}, "(0, 0, ζ)": {"ζ = 0": [0, 0, 0, 34, 34, 49, 49, 96, 137, 202, 202, 226, 226, 229, 258, 279, 279, 299], "ζ = 1/4*": [9, 9, 18, 34, 34, 49, 49, 95, 137, 202, 202, 225, 225, 230, 268, 279, 279, 300], "ζ = 1/2": [16, 16, 35, 35, 35, 49, 49, 90, 137, 203, 203, 225, 225, 231, 279, 279, 285, 298], "ζ = 3/4*": [21, 21, 35, 35, 48, 48, 50, 81, 137, 203, 203, 225, 225, 232, 280, 280, 289, 298], "ζ = 1": [23, 23, 36, 36, 48, 48, 62, 71, 137, 204, 204, 225, 225, 232, 280, 280, 287, 297]}}, "density_of_states": {"bin_width_cm-1": 20, "percent_of_modes": [0, 10, 16, 9, 3, 4, 5, 3, 1, 0, 10, 14, 5, 12, 5, 5]}, "mean_frequency_cm-1": 162, "mean_frequency_by_element_cm-1": {"Ag": 67, "In": 121, "As": 182, "S": 240}, "debye_temperature_of_the_mean_frequency_K": 311, "widest_gap_cm-1": 31, "branch_groups": [{"branches": 9, "range_cm-1": [0, 171], "kinetic_energy_percent": {"In": 52, "Ag": 31}}, {"branches": 5, "range_cm-1": [202, 251], "kinetic_energy_percent": {"As": 42, "S": 38, "In": 16}}, {"branches": 4, "range_cm-1": [258, 312], "kinetic_energy_percent": {"S": 84, "In": 14}}], "zero_point_energy_meV_per_atom": 30.1, "vibrational_free_energy_meV_per_atom": {"50 K": 29, "100 K": 22, "200 K": -2, "298 K": -36, "600 K": -185, "1000 K": -442}, "vibrational_entropy_J_per_K_mol_atoms": {"50 K": 7.5, "100 K": 16.1, "200 K": 29.3, "298 K": 38.3, "600 K": 55.1, "1000 K": 67.8}, "isochoric_heat_capacity_J_per_K_mol_atoms": {"50 K": 9.3, "100 K": 15.9, "200 K": 21.7, "298 K": 23.3, "600 K": 24.5, "1000 K": 24.8}, "isochoric_specific_heat_at_298_K_J_per_g_K": 0.294, "mean_on_site_force_constant_N_per_m": {"Ag": 46, "In": 141, "As": 171, "S": 119}, "rms_displacement_along_one_axis_at_298_K_Å": {"Ag": 0.196, "In": 0.119, "As": 0.111, "S": 0.129}, "rms_displacement_along_one_axis_at_0_K_Å": {"Ag": 0.058, "In": 0.043, "As": 0.043, "S": 0.055}, "rms_displacement_by_axis_at_298_K_Å": {"Ag": {"c": 0.193, "perpendicular to c": 0.197}, "In": {"c": 0.125, "perpendicular to c": 0.116}, "As": {"c": 0.115, "perpendicular to c": 0.109}, "S": {"c": 0.122, "perpendicular to c": 0.133}}}, "structure": {"cell": {"a": 4.153, "c": 17.762}, "sites": [["Ag", "2a", 0, 0, 0], ["In", "4e", 0, 0, 0.3378], ["As", "2c", 0, 0.5, 0.25], ["S", "4f", 0, 0.5, 0.5826]], "relaxed_in": "r²SCAN+rVV10", "starting_structure": "a calculated one, made by putting other elements into a structure from the Materials Project or the Crystallography Open Database and relaxing it with the learned potential PET-OMat"}, "ground_state": {"method": "r²SCAN+rVV10", "program": "dft", "energy_above_hull_meV_per_atom": 54, "magnetic_order": "none"}, "notes_on_the_results": {"notes": ["With so small a gap the electrons are smeared by 0.15 eV, as a metal's are, which can put some of them across it.", "The zone's boundary is listed only where a wave doubles the cell. The softest mode there has 51% of its kinetic energy on Ag, 29% on In and 11% on S, and moves the atoms mostly perpendicular to c. Ag moves furthest."]}, "run_times": {"this_property": ["r²SCAN+rVV10 single point (6 atoms, 576 k-points): 18 s on 4 vCPUs (AMD EPYC).", "r²SCAN+rVV10 single point, 11 runs: from 16 s (6 atoms, 576 k-points) to 34 s (12 atoms, 288 k-points) on 16 vCPUs (AMD EPYC), summing to 4.4 min.", "r²SCAN+rVV10 single point, 65 runs: from 12 s (6 atoms, 1,600 k-points) to 92 s (24 atoms, 144 k-points) on 16 vCPUs, summing to 64 min.", "phonopy, phonon spectrum and thermal properties from given force constants (6 atoms): 2 s on 4 vCPUs (AMD EPYC).", "phonopy, phonon density of states from given force constants (6 atoms): 3 s on 4 vCPUs (AMD EPYC).", "phonopy, phonon dispersion from given force constants (6 atoms): 2 s on 4 vCPUs (AMD EPYC).", "Together these used 18 vCPU-hours."]}}